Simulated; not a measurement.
{"formula": "K2Mg5In3", "space_group": "I4/mmm", "property": "orbital make-up of the electronic states", "method": {"name": "r²SCAN, with Löwdin's projections of the states", "program": "our DFT code", "known_error": "In our tests on 61 crystals, our DFT code and VASP agreed within 0.05 eV on a centre and 1 point on a share nine times in ten, but another choice of orbitals often changes a share by 10 to 60% of itself, and typically moves a centre by 0.1 eV, or by 0.3 for an early metal's d and 0.7 for a metal's p."}, "notes": ["Our DFT code projects the states on free atoms' orbitals, made orthogonal by Löwdin's method, and our own script averages over energy, so counts and shares are approximate.", "A shell's centre is the mean energy of the middle 80% of its filled states, over all its element's atoms, and its marks are the means around their 10% and 90% points. Its count includes its share of the bonds, so a formally empty shell has one too.", "Energies are from the Fermi level, and states are counted down to −17 eV. A shell may have gaps between its marks, so its centre is a mean and needn't be a level. Weight in a distant band can pull a mark far out, and the centre too.", "Densities of states are of both spins, and are converged to about 5%, except beside narrow peaks and in dips. Those at the Fermi level are averaged over about 0.1 eV, so beside a steep edge they take in its tail.", "The empty d shell of K isn't projected on, though those of Ca, Sr and Ba are. So the other atoms' figures take in part of that weight, and can read up to about a fifth higher than they would beside one of those three.", "The rest of the states lies in shells that aren't named, such as most elements' outer s, or in no orbital, as between the atoms. Most metals' empty p shells aren't projected on, so their neighbours' counts and shares take in part of that weight.", "These states are calculated without spin–orbit coupling, which would split In 5p."], "values": {"filled_shells": {"K 3p": {"electrons_per_atom": 6.0, "centre_eV": -15.25, "lower_mark_eV": -15.3, "upper_mark_eV": -15.2}, "In 5s": {"electrons_per_atom": 1.7, "centre_eV": -5.35, "lower_mark_eV": -7.0, "upper_mark_eV": -2.2}, "In 5p": {"electrons_per_atom": 3.3, "centre_eV": -1.69, "lower_mark_eV": -4.1, "upper_mark_eV": -0.3}}, "states_at_the_fermi_level_per_eV_per_atom": 0.31, "mean_states_per_eV_per_atom_in_ranges_from_the_fermi_level": {"−1.5 to 0 eV": 0.46, "−0.3 to 0 eV": 0.38, "0 to 0.3 eV": 0.3, "0 to 1.5 eV": 0.37}, "shares_at_the_fermi_level_percent": {"In 5p": 75, "In 5s": 3, "the rest": 22}, "states_at_the_fermi_level_per_eV_per_atom_of_its_element": {"In 5s": 0.035, "In 5p": 0.78}}, "structure": {"cell": {"a": 4.721, "c": 25.989}, "sites": [["K", "4e", 0, 0, 0.3002], ["Mg", "2a", 0, 0, 0], ["Mg", "8g", 0, 0.5, 0.0777], ["In", "2b", 0, 0, 0.5], ["In", "4e", 0, 0, 0.1474]], "relaxed_in": "r²SCAN", "starting_structure": "a calculated one, made by putting other elements into a structure from the Materials Project or the Crystallography Open Database and relaxing it with the learned potential PET-OMat"}, "ground_state": {"method": "r²SCAN", "program": "our DFT code", "energy_above_hull_meV_per_atom": 8, "magnetic_order": "none"}, "notes_on_the_results": {"notes": ["Within 1.5 eV of the Fermi level the density of states, per eV and atom and averaged over about 0.1 eV, is highest (0.55) at −1.20 eV. It stays above half of that from −2.33 to +0.97 eV, which reaches beyond those 1.5 eV. Within 1.5 eV of the Fermi level it is lowest (0.23) at +1.05 eV."]}, "run_times": {"this_property": ["Our DFT code, r²SCAN single point with density of states (10 atoms, 8×8×8 k-mesh, 14×14×14 k-mesh for the density of states): 52 s on 16 vCPUs (Intel Xeon)."]}}